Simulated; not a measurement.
{"material": "amorphous Sc₁O₀.₉₁N₀.₃₉ on monolayer WSe₂", "family": "amorphous insulators on monolayer channels", "design": {"channel": "WSe2", "host": "Sc", "guest": null, "share": 0.1, "nitrogen": 0.3}, "what": "one periodic stack of amorphous Sc₁O₀.₉₁N₀.₃₉ and monolayer WSe₂, with two interfaces", "formula": "Sc57W12H8N23O55Se24", "method": "A stack is periodic, with one perfect trigonal prismatic sheet of 12 formula units between the two faces of a film of the insulator. The film was melted and quenched alone by the learned potential PET-MAD, with every mass set to 25 u, and four hydrogens on each face, which extra anions balance (two H₂O in an oxide). Restraints kept it within 21 Å, the anions apart, and each hydrogen on an anion near its face. That potential, with D3's dispersion, laid the sheet on the film and set the stack's height. Then r²SCAN+rVV10 relaxed its atoms for up to about eight steps at Γ, and r²SCAN at one other k-point lined up the sheet and the film's middle by the potentials at their atoms. The insulator's edges are medians over 6 cells of the glass alone, which PET-MAD quenched and r²SCAN relaxed. They are from PBE0 with 1/ε∞ of exact exchange, in one snapshot of PET-MAD's zero-point and 300 K vibrations. The sheet is cut from the 2H crystal, as r²SCAN+rVV10 relaxes that. Its edges are the free sheet's in HSE06, each moved as spin–orbit coupling moves r²SCAN's. The code is our DFT code, but for the crystal, the spin–orbit shifts and the glass's ε∞, which are VASP's.", "check_against_measurements": {"summary": "This method failed its check, against 20 barriers for holes by photoemission on MoS₂ and WS₂ of one or more layers. A change of insulator was 1.31 eV off (root mean square), where 0.5 was allowed and predicting no change gives 1.28. The values were 1.0 eV off, and the worst, one each of TiO₂ and ZnO, 2.5 eV. Three changes of channel on silica were 0.95 eV off, against 0.57. Six conduction edges by internal photoemission were from 0.4 eV too low to 1.4 eV too high. These figures are from before hydrogen was tethered to the anions in the melt. The channel's gap, which the barrier for electrons subtracts, is unchecked, as are the density, the permittivity and the bonds.", "properties": {}}, "caveats": ["The barriers rest on the dipoles of the film's faces, which the potential and the assumed amount of hydrogen set, and the standard errors leave that out. The potential feels no long-range field, and nothing keeps a film unpolarised. So a stack's barriers are for the film's middle, between faces whose own can differ by 2 eV. An insulator that is grown on a sheet may meet it quite differently, and its screening of the sheet's gap isn't included.", "A stack has a gap if r²SCAN gives it over 0.3 eV at its one k-point. The others are averaged in, and the mean is unsound if they are the majority.", "By our own rule, a cell is partly crystallised if its cations' strongest Bragg peak is over half a perfect crystal's. Glassy ones have 0.15 to 0.4 of it, and some lie between.", "The hybrid's gaps of these glasses can miss those of real films by about 2 eV either way. Silica's is 9.9 eV against a measured 8.9 (Afanas'ev and Stesmans, 2000).", "The quick quench leaves defects in some films, such as molecules of water, or silicon with under four anions."], "this_stack": {"electron_barrier_ev": 1.666, "hole_barrier_ev": 0.539, "r2scan_gap_at_one_k_point_ev": 1.266}, "mean_of_all_stacks": {"electron_barrier_ev": 1.882, "hole_barrier_ev": 0.324, "percent_with_a_gap": 100.0}, "partly_crystallised": false, "strongest_bragg_peak_of_the_cations": 0.342, "closest_pair_across_without_hydrogen": {"atoms": "Se–O", "angstrom": 3.1}, "hydrogens_on_no_anion": 0, "quench_ps": 14.7, "structure_from_learned_potential": {"lattice_angstrom": [[11.424, 0.0, 0.0], [-5.712, 9.894, 0.0], [0.0, 0.0, 25.276]], "sites_fractional": [["W", 0.1528, 0.658, 0.0523], ["Se", 0.8191, 0.3238, 0.9864], ["Se", 0.8188, 0.3246, 0.1173], ["W", 0.3207, 0.9927, 0.0544], ["Se", 0.9865, 0.66, 0.987], ["Se", 0.9861, 0.656, 0.1188], ["W", 0.1528, 0.1614, 0.055], ["Se", 0.8199, 0.8249, 0.9877], ["Se", 0.8178, 0.8237, 0.1201], ["W", 0.3202, 0.4918, 0.0528], ["Se", 0.9868, 0.1572, 0.9878], ["Se", 0.9851, 0.16, 0.1199], ["W", 0.4879, 0.8243, 0.0534], ["Se", 0.1531, 0.491, 0.9864], ["Se", 0.1527, 0.4919, 0.1179], ["W", 0.486, 0.3255, 0.0534], ["Se", 0.1492, 0.993, 0.9918], ["Se", 0.1524, 0.9915, 0.1201], ["W", 0.6527, 0.6582, 0.0532], ["Se", 0.3187, 0.3238, 0.9877], ["Se", 0.3213, 0.3276, 0.1198], ["W", 0.8202, 0.9911, 0.054], ["Se", 0.487, 0.6583, 0.9868], ["Se", 0.4861, 0.6575, 0.1191], ["W", 0.6525, 0.1573, 0.0526], ["Se", 0.3227, 0.827, 0.988], ["Se", 0.3194, 0.8237, 0.1189], ["W", 0.8196, 0.492, 0.0522], ["Se", 0.4855, 0.1586, 0.9878], ["Se", 0.4878, 0.1594, 0.1193], ["W", 0.9834, 0.8227, 0.0546], ["Se", 0.652, 0.4915, 0.9869], ["Se", 0.6541, 0.4919, 0.1186], ["W", 0.9863, 0.3245, 0.0524], ["Se", 0.6548, 0.9904, 0.9878], ["Se", 0.6529, 0.9921, 0.1193], ["O", 0.6802, 0.9568, 0.6534], ["O", 0.0705, 0.632, 0.3264], ["Sc", 0.1884, 0.9779, 0.8224], ["Sc", 0.3559, 0.9737, 0.6177], ["O", 0.5993, 0.0887, 0.8818], ["O", 0.4684, 0.3488, 0.6306], ["O", 0.7406, 0.0462, 0.7842], ["N", 0.8446, 0.0875, 0.3898], ["O", 0.7438, 0.809, 0.5762], ["Sc", 0.3793, 0.8795, 0.4048], ["N", 0.2426, 0.7117, 0.6812], ["O", 0.2055, 0.8029, 0.5482], ["N", 0.3647, 0.1933, 0.4703], ["Sc", 0.9315, 0.0734, 0.8067], ["Sc", 0.2259, 0.6541, 0.5983], ["N", 0.1849, 0.5899, 0.7957], ["O", 0.6419, 0.3643, 0.5014], ["Sc", 0.2477, 0.985, 0.5009], ["N", 0.932, 0.9686, 0.7245], ["O", 0.5765, 0.3605, 0.7269], ["O", 0.7716, 0.5274, 0.3341], ["N", 0.0887, 0.3848, 0.6474], ["O", 0.0516, 0.275, 0.7608], ["O", 0.7628, 0.2546, 0.4453], ["O", 0.8134, 0.8608, 0.4696], ["Sc", 0.8017, 0.4438, 0.4177], ["O", 0.7762, 0.5989, 0.765], ["O", 0.8842, 0.7362, 0.6467], ["O", 0.2545, 0.3117, 0.5625], ["Sc", 0.5918, 0.1628, 0.4895], ["N", 0.1479, 0.9245, 0.6403], ["Sc", 0.8806, 0.9917, 0.5309], ["Sc", 0.5684, 0.5421, 0.7354], ["O", 0.8819, 0.3229, 0.5673], ["O", 0.0201, 0.6073, 0.6074], ["N", 0.1874, 0.5298, 0.533], ["N", 0.3442, 0.4659, 0.7302], ["Sc", 0.2145, 0.2607, 0.4635], ["Sc", 0.8997, 0.4757, 0.2999], ["O", 0.833, 0.6516, 0.5419], ["O", 0.6627, 0.2182, 0.773], ["Sc", 0.5078, 0.8791, 0.5275], ["O", 0.2742, 0.9744, 0.8909], ["Sc", 0.4975, 0.7579, 0.6589], ["O", 0.9065, 0.3789, 0.3664], ["Sc", 0.4287, 0.9339, 0.8741], ["Sc", 0.9804, 0.0305, 0.3613], ["Sc", 0.7516, 0.1976, 0.838], ["O", 0.1097, 0.095, 0.8276], ["N", 0.9495, 0.555, 0.4693], ["N", 0.2775, 0.6708, 0.4162], ["Sc", 0.0182, 0.786, 0.5786], ["O", 0.3758, 0.5847, 0.6156], ["Sc", 0.6954, 0.9276, 0.4276], ["Sc", 0.3665, 0.5896, 0.8125], ["Sc", 0.5281, 0.4016, 0.4405], ["Sc", 0.5898, 0.2682, 0.6472], ["Sc", 0.727, 0.6699, 0.3689], ["Sc", 0.7024, 0.5967, 0.6123], ["O", 0.0184, 0.1973, 0.5002], ["O", 0.3656, 0.2455, 0.3104], ["O", 0.4594, 0.7834, 0.8497], ["Sc", 0.3425, 0.8527, 0.7382], ["Sc", 0.0279, 0.6199, 0.7955], ["N", 0.7028, 0.0263, 0.5167], ["Sc", 0.9387, 0.772, 0.4587], ["Sc", 0.0606, 0.3859, 0.8308], ["Sc", 0.1537, 0.6577, 0.4814], ["N", 0.0635, 0.1562, 0.2977], ["O", 0.6098, 0.7527, 0.3854], ["Sc", 0.1309, 0.0084, 0.7075], ["Sc", 0.6259, 0.8446, 0.8061], ["O", 0.631, 0.6794, 0.6741], ["O", 0.1731, 0.1485, 0.3934], ["Sc", 0.8148, 0.8791, 0.6529], ["Sc", 0.9171, 0.4181, 0.6445], ["O", 0.6919, 0.2676, 0.2919], ["Sc", 0.3735, 0.5335, 0.5298], ["O", 0.7633, 0.2286, 0.6691], ["O", 0.9245, 0.2082, 0.8592], ["O", 0.5758, 0.9925, 0.393], ["O", 0.5619, 0.6485, 0.7942], ["O", 0.283, 0.1348, 0.7608], ["Sc", 0.1407, 0.5231, 0.368], ["Sc", 0.2161, 0.3044, 0.3373], ["Sc", 0.4191, 0.5926, 0.3967], ["O", 0.5272, 0.4877, 0.3643], ["Sc", 0.8857, 0.7954, 0.7778], ["Sc", 0.9392, 0.2504, 0.4373], ["N", 0.3798, 0.4495, 0.4571], ["Sc", 0.1677, 0.5185, 0.7156], ["N", 0.8129, 0.8736, 0.8335], ["Sc", 0.0725, 0.3397, 0.5621], ["O", 0.93, 0.4297, 0.23], ["N", 0.5685, 0.1561, 0.5784], ["Sc", 0.1487, 0.0906, 0.5931], ["O", 0.3714, 0.9754, 0.8023], ["N", 0.2963, 0.9571, 0.3571], ["Sc", 0.4522, 0.2978, 0.5504], ["Sc", 0.5803, 0.3671, 0.3237], ["O", 0.5113, 0.8418, 0.7358], ["O", 0.4274, 0.8381, 0.6003], ["Sc", 0.0049, 0.193, 0.6811], ["O", 0.5507, 0.5217, 0.5507], ["Sc", 0.3192, 0.3974, 0.6484], ["N", 0.9662, 0.5229, 0.7186], ["O", 0.3187, 0.0984, 0.5707], ["N", 0.0533, 0.9513, 0.5302], ["O", 0.0122, 0.7745, 0.8422], ["N", 0.9335, 0.8238, 0.3765], ["Sc", 0.6501, 0.0565, 0.7154], ["Sc", 0.7295, 0.1258, 0.5909], ["Sc", 0.4688, 0.1623, 0.7572], ["O", 0.2883, 0.5063, 0.3331], ["O", 0.7257, 0.5948, 0.4406], ["O", 0.9449, 0.0821, 0.609], ["Sc", 0.8327, 0.4699, 0.5372], ["N", 0.4576, 0.0491, 0.6932], ["Sc", 0.1045, 0.8064, 0.361], ["Sc", 0.052, 0.713, 0.6799], ["O", 0.7471, 0.4449, 0.6195], ["Sc", 0.7718, 0.4206, 0.7547], ["Sc", 0.2336, 0.2831, 0.7766], ["Sc", 0.7075, 0.1739, 0.3669], ["O", 0.5146, 0.7227, 0.4971], ["O", 0.1772, 0.1915, 0.6712], ["O", 0.1214, 0.3466, 0.4052], ["Sc", 0.6751, 0.6901, 0.5088], ["N", 0.254, 0.3999, 0.8448], ["N", 0.5749, 0.2727, 0.3891], ["O", 0.1386, 0.828, 0.4449], ["O", 0.0978, 0.8301, 0.7523], ["O", 0.892, 0.4269, 0.8229], ["Sc", 0.3497, 0.1363, 0.3856], ["O", 0.4232, 0.9652, 0.4812], ["H", 0.0184, 0.1611, 0.2637], ["H", 0.3138, 0.1732, 0.2857], ["H", 0.0027, 0.4582, 0.2054], ["H", 0.7087, 0.2469, 0.2567], ["H", 0.8102, 0.8401, 0.8712], ["H", 0.259, 0.3552, 0.879], ["H", 0.9794, 0.7589, 0.8782], ["H", 0.2398, 0.9872, 0.9241]]}, "structure_after_r2scan": {"lattice_angstrom": [[11.424, 0.0, 0.0], [-5.712, 9.894, 0.0], [0.0, 0.0, 25.276]], "sites_fractional": [["W", 0.1108, 0.6104, 0.061], ["Se", 0.7773, 0.2763, 0.9948], ["Se", 0.7773, 0.2759, 0.1276], ["W", 0.2783, 0.9437, 0.0619], ["Se", 0.9438, 0.6097, 0.995], ["Se", 0.9445, 0.6094, 0.1276], ["W", 0.1106, 0.1117, 0.0621], ["Se", 0.7772, 0.7763, 0.9954], ["Se", 0.7771, 0.7764, 0.1278], ["W", 0.2787, 0.4434, 0.0609], ["Se", 0.9442, 0.1099, 0.995], ["Se", 0.9437, 0.1107, 0.128], ["W", 0.4446, 0.7759, 0.0615], ["Se", 0.1107, 0.4429, 0.9949], ["Se", 0.1118, 0.4433, 0.1263], ["W", 0.4439, 0.2764, 0.0618], ["Se", 0.1085, 0.9435, 0.9974], ["Se", 0.1105, 0.9433, 0.1278], ["W", 0.6106, 0.61, 0.0615], ["Se", 0.2776, 0.2758, 0.9952], ["Se", 0.2778, 0.2776, 0.1279], ["W", 0.7783, 0.9435, 0.0615], ["Se", 0.445, 0.6101, 0.9948], ["Se", 0.444, 0.6094, 0.1276], ["W", 0.6115, 0.1102, 0.0612], ["Se", 0.2791, 0.7776, 0.9953], ["Se", 0.2776, 0.7761, 0.1275], ["W", 0.7783, 0.4428, 0.0615], ["Se", 0.4452, 0.1109, 0.996], ["Se", 0.445, 0.1101, 0.1279], ["W", 0.9427, 0.7749, 0.0618], ["Se", 0.6107, 0.4429, 0.9956], ["Se", 0.6116, 0.4434, 0.1276], ["W", 0.9432, 0.2759, 0.0611], ["Se", 0.6113, 0.9429, 0.9953], ["Se", 0.6111, 0.9433, 0.1275], ["O", 0.6923, 0.9742, 0.6523], ["O", 0.0823, 0.646, 0.3223], ["Sc", 0.1952, 0.9856, 0.8225], ["Sc", 0.3654, 0.9855, 0.616], ["O", 0.6094, 0.0965, 0.8842], ["O", 0.4805, 0.3667, 0.6283], ["O", 0.7503, 0.0587, 0.7839], ["N", 0.8586, 0.1, 0.3851], ["O", 0.7526, 0.8216, 0.5743], ["Sc", 0.3934, 0.8931, 0.4018], ["N", 0.2573, 0.7268, 0.6788], ["O", 0.2182, 0.8161, 0.5472], ["N", 0.3801, 0.2067, 0.4693], ["Sc", 0.9424, 0.084, 0.8052], ["Sc", 0.237, 0.6664, 0.596], ["N", 0.1959, 0.6043, 0.7933], ["O", 0.6612, 0.3765, 0.4971], ["Sc", 0.26, 0.998, 0.4984], ["N", 0.9438, 0.9834, 0.7226], ["O", 0.5851, 0.3701, 0.7254], ["O", 0.7835, 0.543, 0.3322], ["N", 0.1001, 0.3979, 0.6449], ["O", 0.0605, 0.2855, 0.7582], ["O", 0.7791, 0.2685, 0.4414], ["O", 0.8236, 0.876, 0.4678], ["Sc", 0.8108, 0.4566, 0.416], ["O", 0.7879, 0.6079, 0.7626], ["O", 0.8947, 0.7497, 0.6446], ["O", 0.2595, 0.3228, 0.5608], ["Sc", 0.6061, 0.1715, 0.4832], ["N", 0.1591, 0.937, 0.6387], ["Sc", 0.8926, 0.0074, 0.5286], ["Sc", 0.5778, 0.5537, 0.7327], ["O", 0.8897, 0.3342, 0.5665], ["O", 0.0317, 0.6211, 0.606], ["N", 0.1979, 0.5422, 0.5305], ["N", 0.3546, 0.4801, 0.7276], ["Sc", 0.2254, 0.2695, 0.4628], ["Sc", 0.9098, 0.4911, 0.2977], ["O", 0.8443, 0.6661, 0.5398], ["O", 0.6687, 0.2278, 0.7746], ["Sc", 0.5145, 0.8863, 0.5241], ["O", 0.2718, 0.9641, 0.8932], ["Sc", 0.5072, 0.7722, 0.657], ["O", 0.9183, 0.3939, 0.3629], ["Sc", 0.438, 0.9442, 0.8723], ["Sc", 0.9974, 0.045, 0.3585], ["Sc", 0.7599, 0.2056, 0.8381], ["O", 0.1172, 0.1016, 0.8276], ["N", 0.9607, 0.5714, 0.467], ["N", 0.2882, 0.6843, 0.4128], ["Sc", 0.0303, 0.7996, 0.5763], ["O", 0.3897, 0.5994, 0.6126], ["Sc", 0.709, 0.9426, 0.4242], ["Sc", 0.3761, 0.6004, 0.8102], ["Sc", 0.541, 0.4187, 0.4397], ["Sc", 0.6, 0.2857, 0.6472], ["Sc", 0.7392, 0.6851, 0.3667], ["Sc", 0.7123, 0.6104, 0.6094], ["O", 0.0262, 0.2088, 0.4968], ["O", 0.3804, 0.2618, 0.3084], ["O", 0.469, 0.7948, 0.8488], ["Sc", 0.3524, 0.8626, 0.7377], ["Sc", 0.0353, 0.6299, 0.7942], ["N", 0.7072, 0.0412, 0.5146], ["Sc", 0.949, 0.784, 0.4575], ["Sc", 0.0687, 0.394, 0.8265], ["Sc", 0.1655, 0.6723, 0.4788], ["N", 0.0836, 0.171, 0.2943], ["O", 0.6219, 0.7691, 0.3816], ["Sc", 0.1431, 0.0218, 0.7061], ["Sc", 0.6348, 0.8556, 0.8046], ["O", 0.6419, 0.6941, 0.6723], ["O", 0.1873, 0.1636, 0.3917], ["Sc", 0.8243, 0.8926, 0.6502], ["Sc", 0.9271, 0.4308, 0.6422], ["O", 0.7027, 0.2851, 0.2889], ["Sc", 0.3846, 0.5422, 0.5264], ["O", 0.7692, 0.2466, 0.6698], ["O", 0.9366, 0.2203, 0.858], ["O", 0.5907, 0.0142, 0.394], ["O", 0.5717, 0.6598, 0.7918], ["O", 0.2915, 0.1456, 0.7609], ["Sc", 0.1538, 0.5371, 0.3638], ["Sc", 0.2319, 0.3214, 0.3357], ["Sc", 0.4315, 0.6067, 0.394], ["O", 0.5391, 0.5029, 0.363], ["Sc", 0.8952, 0.8054, 0.7739], ["Sc", 0.9534, 0.264, 0.4324], ["N", 0.3854, 0.4586, 0.453], ["Sc", 0.179, 0.5324, 0.7131], ["N", 0.8225, 0.8831, 0.8307], ["Sc", 0.0808, 0.3514, 0.5595], ["O", 0.937, 0.4365, 0.2267], ["N", 0.577, 0.1776, 0.5765], ["Sc", 0.1609, 0.1062, 0.591], ["O", 0.3809, 0.9883, 0.8025], ["N", 0.3072, 0.9711, 0.3561], ["Sc", 0.4744, 0.3028, 0.5483], ["Sc", 0.592, 0.3831, 0.3215], ["O", 0.5225, 0.8544, 0.7348], ["O", 0.4431, 0.8548, 0.5978], ["Sc", 0.0147, 0.2038, 0.6789], ["O", 0.5617, 0.5281, 0.5444], ["Sc", 0.3286, 0.4104, 0.644], ["N", 0.9791, 0.5362, 0.7167], ["O", 0.3275, 0.1092, 0.5687], ["N", 0.064, 0.9653, 0.5279], ["O", 0.0164, 0.7839, 0.8403], ["N", 0.9463, 0.8378, 0.3747], ["Sc", 0.6597, 0.0703, 0.7148], ["Sc", 0.7319, 0.1377, 0.5891], ["Sc", 0.4768, 0.1733, 0.7565], ["O", 0.3023, 0.522, 0.3292], ["O", 0.7365, 0.6098, 0.4388], ["O", 0.9564, 0.0938, 0.607], ["Sc", 0.8451, 0.4837, 0.5351], ["N", 0.4669, 0.0601, 0.6926], ["Sc", 0.116, 0.8169, 0.3604], ["Sc", 0.0599, 0.7257, 0.6779], ["O", 0.7584, 0.4609, 0.6181], ["Sc", 0.7824, 0.4283, 0.7522], ["Sc", 0.2452, 0.2966, 0.7714], ["Sc", 0.7211, 0.1913, 0.3634], ["O", 0.5236, 0.7313, 0.4938], ["O", 0.1889, 0.2054, 0.6705], ["O", 0.1342, 0.3618, 0.4006], ["Sc", 0.6873, 0.7047, 0.5066], ["N", 0.2628, 0.4097, 0.8411], ["N", 0.5898, 0.2895, 0.3873], ["O", 0.1478, 0.8393, 0.4439], ["O", 0.1059, 0.8427, 0.7509], ["O", 0.9025, 0.4362, 0.8204], ["Sc", 0.3641, 0.1523, 0.3834], ["O", 0.4308, 0.9741, 0.4785], ["H", 0.0328, 0.1717, 0.2612], ["H", 0.3239, 0.1902, 0.2841], ["H", 0.026, 0.462, 0.214], ["H", 0.7206, 0.2634, 0.254], ["H", 0.8187, 0.8451, 0.8676], ["H", 0.2578, 0.3548, 0.8738], ["H", 0.9793, 0.7684, 0.8756], ["H", 0.2239, 0.9551, 0.9257]]}, "definitions": "The barrier for holes is the channel's valence edge less the insulator's, and that for electrons is the insulator's conduction edge less the channel's. By our own rule, the glass's valence edge passes over one filled level for every 20 anions, which in oxides usually puts it 0.2 to 0.7 eV under the highest, and with nitrogen can put it further. Its conduction edge passes over up to as many empty levels that are spread over fewer than ten atoms.", "run_times": ["r²SCAN and HSE06 on the channel in our DFT code, 2 runs (3 to 12 atoms): 24 to 45 s each on 16 vCPUs (AMD EPYC, Intel Xeon).", "melt, quench and vibrations of the glass with PET-MAD, 6 runs (106 atoms): 2,208 to 2,354 s each on 4 vCPUs (AMD EPYC).", "r²SCAN relaxation of the glass in our DFT code, 6 runs (106 atoms): 88 to 335 s each on 16 vCPUs (AMD EPYC, Intel Xeon).", "levels of the glass in our DFT code, once with HSE06 and twice with dielectric-dependent PBE0, 6 runs (106 atoms): 229 to 548 s each on 16 vCPUs (AMD EPYC, Intel Xeon).", "melt and quench of the film with PET-MAD, 16 runs (143 atoms): 2,053 to 2,684 s each on 4 vCPUs (AMD EPYC).", "relaxation of the sheet on the film with PET-MAD and D3, 16 runs (179 atoms): 189 to 720 s each on 4 vCPUs (AMD EPYC).", "r²SCAN+rVV10 relaxation of the stack in our DFT code, 16 runs (179 atoms): 80 to 306 s each on 16 vCPUs (AMD EPYC, Intel Xeon)."]}